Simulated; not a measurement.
{"series": "A free film of a compound in the phase cubic (Fm-3m) with (100) faces, 6 layers of cations thick, at its crystal's own lattice, with 1 × (H2O taken up) on each face of the cell", "what_changes": "the compound", "about": "These values are gathered from the members' own records, and the series may have further members that aren't given here. A pair of members is compared in the methods that have both. The methods disagree on it if two put it in opposite orders, each by more than any stated margin, and it's otherwise too close to tell if one is within that margin. Signs are counted likewise. A percentage is null where the mean size is within the margin. Agreement between methods doesn't show that they're right.", "quantities": [{"quantity": "the film's energy over the compound's usual crystal, against free H2O at 0 K, in meV per cation", "methods_and_checks": ["Single points, in VASP unless another code is named, on r²SCAN+rVV10 structures that the learned potential PET-MAD searched, at 0 K with static nuclei. One-shot HSE06 is HSE06's energy and levels on r²SCAN+rVV10's orbitals, without self-consistency. r²SCAN+rVV10's adsorption energies of water, with no vibrations, against 10 heats measured on oxides' powders: 39% off on average (our mark is 25%), and 10 are too large in size; the changes between them are 59% off (mark 50%), and 26 of 33 go the right way. This missed our marks. r²SCAN+rVV10's adsorption energies of water and ammonia, with no vibrations, against 6 from thermal desorption off single faces of TiO2 and MgO: 24% off on average (our mark is 25%), and 5 are too large in size; the changes between them are 40% off (mark 50%), and 6 of 6 go the right way. This met our marks. r²SCAN+rVV10's surface energies with water, against 7 measured on powders: 62% off on average (our mark is 25%), and 0 are too large in size; the changes between them are 92% off (mark 50%), and 13 of 17 go the right way. This missed our marks. A search with twice the effort, from another seed, found a lower form, by over 0.02 J/m², in 3 of 34 films with an ending or moved ions that keep their phase. The largest gain was 0.09 J/m², or 8% of their mean surface energy. The records give the forms so found, but a film with no such start may have missed as much."], "members": [{"member": "HfO2", "note": "It has left its phase, as it was cut, and its middle fits the monoclinic (P2₁/c) crystal.", "r²SCAN+rVV10": 210.0, "r²SCAN": 175.0, "PBEsol": 154.9, "LDA": 121.4, "one-shot HSE06": 167.1, "HSE06": 164.6}, {"member": "ZrO2", "note": "It has left its phase, as it was cut, and its middle fits the polar orthorhombic (Pca2₁) crystal.", "r²SCAN+rVV10": 187.5, "r²SCAN": 163.9, "PBEsol": 155.0, "LDA": 130.8, "one-shot HSE06": 177.4, "HSE06": 176.7}], "agreement": {"margin": 3.0, "all methods": {"on_each_member's_sign": {"agree": 2, "disagree": 0}, "on_each_pair's_order": {"agree": 0, "disagree": 1}}, "r²SCAN against r²SCAN+rVV10": {"on_each_member's_sign": {"agree": 2, "disagree": 0}, "on_each_pair's_order": {"agree": 1, "disagree": 0}, "mean_difference": -29.3, "mean_absolute_difference_as_percent_of_the_mean_size": 14.7, "mean_absolute_difference_in_changes_between_members_as_percent_of_their_mean_size": 50.7}, "PBEsol against r²SCAN+rVV10": {"on_each_member's_sign": {"agree": 2, "disagree": 0}, "on_each_pair's_order": {"agree": 0, "disagree": 0, "too_close_to_tell": 1}, "mean_difference": -43.8, "mean_absolute_difference_as_percent_of_the_mean_size": 22.0, "mean_absolute_difference_in_changes_between_members_as_percent_of_their_mean_size": 100.4}, "LDA against r²SCAN+rVV10": {"on_each_member's_sign": {"agree": 2, "disagree": 0}, "on_each_pair's_order": {"agree": 0, "disagree": 1}, "mean_difference": -72.6, "mean_absolute_difference_as_percent_of_the_mean_size": 36.6, "mean_absolute_difference_in_changes_between_members_as_percent_of_their_mean_size": 141.8}, "one-shot HSE06 against r²SCAN+rVV10": {"on_each_member's_sign": {"agree": 2, "disagree": 0}, "on_each_pair's_order": {"agree": 0, "disagree": 1}, "mean_difference": -26.5, "mean_absolute_difference_as_percent_of_the_mean_size": 13.3, "mean_absolute_difference_in_changes_between_members_as_percent_of_their_mean_size": 145.8}, "HSE06 against r²SCAN+rVV10": {"on_each_member's_sign": {"agree": 2, "disagree": 0}, "on_each_pair's_order": {"agree": 0, "disagree": 1}, "mean_difference": -28.1, "mean_absolute_difference_as_percent_of_the_mean_size": 14.1, "mean_absolute_difference_in_changes_between_members_as_percent_of_their_mean_size": 153.8}}}, {"quantity": "the film's gap, in eV", "methods_and_checks": ["Single points, in VASP unless another code is named, on r²SCAN+rVV10 structures that the learned potential PET-MAD searched, at 0 K with static nuclei. One-shot HSE06 is HSE06's energy and levels on r²SCAN+rVV10's orbitals, without self-consistency. The crystals' ionisation energies in HSE06, one-shot or self-consistent, against 9 from photoemission on oxides and GaN: 7% off on average (our mark is 10%), and 3 are too large in size; the changes between them are 71% off (mark 50%), and 24 of 27 go the right way. This missed our marks. A search with twice the effort, from another seed, found a lower form, by over 0.02 J/m², in 3 of 34 films with an ending or moved ions that keep their phase. The largest gain was 0.09 J/m², or 8% of their mean surface energy. The records give the forms so found, but a film with no such start may have missed as much. With hydrogen on the faces, the levels depend on which of several nearly tied arrangements is lowest. In 33 of our first 94 watered films with several forms, those within 0.1 eV of each other differed by over 0.5 eV in the vacuum's step, and by up to 1.9 eV, or 30% of an ionisation energy. One-shot gaps are wider than self-consistent ones by 10% in TiO2, 32% in CeO2, and within 5% of them in our other compounds that had both."], "members": [{"member": "HfO2", "note": "It has left its phase, as it was cut, and its middle fits the monoclinic (P2₁/c) crystal.", "r²SCAN+rVV10": 4.61, "one-shot HSE06": 5.84, "HSE06": 5.73}, {"member": "ZrO2", "note": "It has left its phase, as it was cut, and its middle fits the polar orthorhombic (Pca2₁) crystal.", "r²SCAN+rVV10": 4.26, "one-shot HSE06": 5.5, "HSE06": 5.38}], "agreement": {"margin": 0.05, "all methods": {"on_each_member's_sign": {"agree": 2, "disagree": 0}, "on_each_pair's_order": {"agree": 1, "disagree": 0}}, "one-shot HSE06 against r²SCAN+rVV10": {"on_each_member's_sign": {"agree": 2, "disagree": 0}, "on_each_pair's_order": {"agree": 1, "disagree": 0}, "mean_difference": 1.23, "mean_absolute_difference_as_percent_of_the_mean_size": 27.8, "mean_absolute_difference_in_changes_between_members_as_percent_of_their_mean_size": 2.9}, "HSE06 against r²SCAN+rVV10": {"on_each_member's_sign": {"agree": 2, "disagree": 0}, "on_each_pair's_order": {"agree": 1, "disagree": 0}, "mean_difference": 1.12, "mean_absolute_difference_as_percent_of_the_mean_size": 25.3, "mean_absolute_difference_in_changes_between_members_as_percent_of_their_mean_size": 0.0}}}, {"quantity": "the energy of the change from the bare film, against free H2O at 0 K, in eV for each (H2O taken up)", "methods_and_checks": ["Single points, in VASP unless another code is named, on r²SCAN+rVV10 structures that the learned potential PET-MAD searched, at 0 K with static nuclei. One-shot HSE06 is HSE06's energy and levels on r²SCAN+rVV10's orbitals, without self-consistency. r²SCAN+rVV10's adsorption energies of water, with no vibrations, against 10 heats measured on oxides' powders: 39% off on average (our mark is 25%), and 10 are too large in size; the changes between them are 59% off (mark 50%), and 26 of 33 go the right way. This missed our marks. r²SCAN+rVV10's adsorption energies of water and ammonia, with no vibrations, against 6 from thermal desorption off single faces of TiO2 and MgO: 24% off on average (our mark is 25%), and 5 are too large in size; the changes between them are 40% off (mark 50%), and 6 of 6 go the right way. This met our marks. r²SCAN+rVV10's surface energies with water, against 7 measured on powders: 62% off on average (our mark is 25%), and 0 are too large in size; the changes between them are 92% off (mark 50%), and 13 of 17 go the right way. This missed our marks. A search with twice the effort, from another seed, found a lower form, by over 0.02 J/m², in 3 of 34 films with an ending or moved ions that keep their phase. The largest gain was 0.09 J/m², or 8% of their mean surface energy. The records give the forms so found, but a film with no such start may have missed as much."], "members": [{"member": "HfO2", "note": "It has left its phase, as it was cut, and its middle fits the monoclinic (P2₁/c) crystal.", "r²SCAN+rVV10": -4.664, "r²SCAN": -4.599, "PBEsol": -4.271, "LDA": -4.628, "one-shot HSE06": -4.408, "HSE06": -4.405}, {"member": "ZrO2", "note": "It has left its phase, as it was cut, and its middle fits the polar orthorhombic (Pca2₁) crystal.", "r²SCAN+rVV10": -4.016, "r²SCAN": -3.903, "PBEsol": -3.541, "LDA": -3.814, "one-shot HSE06": -3.647, "HSE06": -3.624}], "agreement": {"margin": 0.03, "all methods": {"on_each_member's_sign": {"agree": 2, "disagree": 0}, "on_each_pair's_order": {"agree": 1, "disagree": 0}}, "r²SCAN against r²SCAN+rVV10": {"on_each_member's_sign": {"agree": 2, "disagree": 0}, "on_each_pair's_order": {"agree": 1, "disagree": 0}, "mean_difference": 0.089, "mean_absolute_difference_as_percent_of_the_mean_size": 2.1, "mean_absolute_difference_in_changes_between_members_as_percent_of_their_mean_size": 7.4}, "PBEsol against r²SCAN+rVV10": {"on_each_member's_sign": {"agree": 2, "disagree": 0}, "on_each_pair's_order": {"agree": 1, "disagree": 0}, "mean_difference": 0.434, "mean_absolute_difference_as_percent_of_the_mean_size": 10.0, "mean_absolute_difference_in_changes_between_members_as_percent_of_their_mean_size": 12.7}, "LDA against r²SCAN+rVV10": {"on_each_member's_sign": {"agree": 2, "disagree": 0}, "on_each_pair's_order": {"agree": 1, "disagree": 0}, "mean_difference": 0.119, "mean_absolute_difference_as_percent_of_the_mean_size": 2.7, "mean_absolute_difference_in_changes_between_members_as_percent_of_their_mean_size": 25.6}, "one-shot HSE06 against r²SCAN+rVV10": {"on_each_member's_sign": {"agree": 2, "disagree": 0}, "on_each_pair's_order": {"agree": 1, "disagree": 0}, "mean_difference": 0.312, "mean_absolute_difference_as_percent_of_the_mean_size": 7.2, "mean_absolute_difference_in_changes_between_members_as_percent_of_their_mean_size": 17.4}, "HSE06 against r²SCAN+rVV10": {"on_each_member's_sign": {"agree": 2, "disagree": 0}, "on_each_pair's_order": {"agree": 1, "disagree": 0}, "mean_difference": 0.325, "mean_absolute_difference_as_percent_of_the_mean_size": 7.5, "mean_absolute_difference_in_changes_between_members_as_percent_of_their_mean_size": 20.5}}}]}